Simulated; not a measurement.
{"formula": "Ca3Ag4Sn2", "space_group": "C2/m", "property": "Bader charges", "method": {"name": "r²SCAN, with Bader's analysis of the density", "program": "our DFT code", "known_error": "In our tests on over 100 crystals, our DFT code's and VASP's mean charges of an element differed by 0.01 e in the median, and by about 0.3 e at most, in perchlorates, where our DFT code's match a calculation with all the electrons."}, "notes": ["Sites are numbered by element in the order of the structure's list, and are given only where an element's atoms differ by 0.05 e or more.", "A Bader charge is not an oxidation state: in a salt it's usually smaller, and in an alloy it also counts how the atoms share the space.", "Our own script averages the atoms' charges, and gives any maximum of the density on a bond between two like atoms of a non-metal or metalloid to those atoms.", "Electrons between the atoms, as in an electride, count as an atom's unless the density has a maximum there.", "The values leave out spin–orbit coupling."], "structure": {"cell": {"a": 11.087, "b": 4.756, "c": 9.161, "beta": 114.78}, "sites": [["Ca", "2a", 0, 0, 0], ["Ca", "4i", 0.3484, 0, 0.3162], ["Ag", "4i", 0.0879, 0, 0.422], ["Ag", "4i", 0.2823, 0, 0.9467], ["Sn", "4i", 0.3651, 0, 0.6991]], "relaxed_in": "r²SCAN", "starting_structure": "a calculated one from the Alexandria database"}, "values": {"mean_charges_e": {"Ca": 1.4, "Ag": -0.73, "Sn": -0.65}, "charges_of_unlike_sites_e": {"Ag1": -0.7, "Ag2": -0.76}, "mean_basin_volumes_Å3": {"Ca": 14.8, "Ag": 27.7, "Sn": 32.0}}, "ground_state": {"method": "r²SCAN", "program": "our DFT code", "energy_above_hull_meV_per_atom": 61, "magnetic_order": "none"}, "run_times": {"this_property": ["Our DFT code, r²SCAN single point with Bader charges (9 atoms, 432 k-points): 16 s on 16 vCPUs (AMD EPYC)."]}}